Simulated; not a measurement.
{"formula": "PrCoSb2", "space_group": "P4/nmm", "property": "electric field gradients and quadrupole couplings", "method": {"name": "r²SCAN", "program": "our DFT code", "known_error": "In our tests on 74 crystals, none a known magnet or with a U, 83 quadrupole couplings lay typically 10% from the measured ones, but small ones can be far off, and in four salts with nearly degenerate d orbitals Fe's Mössbauer splittings were mostly 1.6 to 3 times too large."}, "notes": ["The gradients are for atoms at rest. Vzz is the tensor's principal value of largest size. A coupling is the size of eQVzz/h, for the isotope's tabulated quadrupole moment Q (Stone, IAEA, INDC(NDS)-0833, 2021). A site's number counts its element's sites in the structure's order.", "Spin–orbit coupling is left out, which can move the gradients at and beside Sb. In our tests it moved some heavy elements' by next to nothing, and Bi's in Bi₂Se₃ by over half.", "In our tests on five metals of lanthanides with 4f in the core, each relaxed in both codes, our DFT code's and VASP's gradients at atoms other than the lanthanide and Pt differed by up to a quarter, and small ones and their asymmetries by more.", "Any hyperfine field from the 4f moments of Pr is left out.", "The remaining notes are on the crystal's structure and ground state.", "Pr is calculated as trivalent, with its 4f electrons held in the core, so their moment and levels are left out. Its PAW file is pslibrary's, regenerated with an added f projector that was set by agreement with VASP.", "r²SCAN puts the magnetic metals Cr, Fe and Co too low in energy beside many of their compounds, so one that has been made can seem unstable, most of all where that element is among its competing phases.", "The ground state's values with spin–orbit coupling are our DFT code's without it, plus the changes that VASP finds in r²SCAN, since our DFT code can't add it with our PAW files that hold 4f electrons in the core.", "r²SCAN can give a metal moments that are too large, or that the real one lacks, and can choose the wrong order."], "caution": "Some of these results are doubtful; see the notes after them.", "values": {"sites": {"Pr": {"Vzz_1e21_V_per_m2": null}, "Co": {"Vzz_1e21_V_per_m2": 2.09, "asymmetry": 0.96, "isotope": "59Co", "quadrupole_coupling_size_MHz": 21.3, "highest_NQR_line_MHz": 4.1}, "Sb1": {"Vzz_1e21_V_per_m2": -35.8, "asymmetry": 0.0, "Vzz_axis": "along c", "isotope": "121Sb", "quadrupole_coupling_size_MHz": 470, "highest_NQR_line_MHz": 141}, "Sb2": {"Vzz_1e21_V_per_m2": 3.99, "asymmetry": 0.14, "Vzz_axis": "along c", "isotope": "121Sb", "quadrupole_coupling_size_MHz": 52.4, "highest_NQR_line_MHz": 15.7}}}, "structure": {"origin_choice": 2, "cell": {"a": 4.399, "c": 9.953}, "sites": [["Pr", "2c", 0.25, 0.25, 0.2403], ["Co", "2a", 0.75, 0.25, 0], ["Sb", "2b", 0.75, 0.25, 0.5], ["Sb", "2c", 0.25, 0.25, 0.8695]], "relaxed_in": "r²SCAN", "starting_structure": "a calculated one from the Materials Project"}, "ground_state": {"method": "r²SCAN", "program": "our DFT code", "energy_above_hull_meV_per_atom": 88, "magnetic_order_without_4f_moments": "antiferromagnetic"}, "notes_on_the_results": {"notes": ["In 10²¹ V/m², Vzz comes out as −2.88 (asymmetry 0.20) at Pr. That isn't given as a value, since the 4f electrons are frozen as a round shell, which leaves out their own gradient.", "By Löwdin's projections, Sb1's p orbital along the axis of Vzz holds 1.38 electrons, and the two across it 1.01 each on average; Sb2's p orbital along the axis of Vzz holds 1.24 electrons, and the two across it 1.26 each on average. These counts move charge from anions to cations, so they compare only between sites with like neighbours, and to about 0.03 electron. In our tests such counts followed large changes of a gradient, but not always those of about 10%.", "At Co, a coarser mesh of k-points may change the gradient by up to a quarter, or by 0.04 × 10²¹ V/m² where it is small.", "The gradients are those of the magnetic state, whose order, uneven filling of the orbitals or slight distortion can give a site a gradient or an asymmetry that the structure's symmetry forbids. Where it makes a site's atoms differ, the largest is given. Vzz runs from +3.55 to +3.99 at Sb2 and from −2.88 to −2.40 at Pr. An NQR line leaves out the hyperfine field of that order, which would split it.", "Where the asymmetry is near 1, Vzz's sign and axis say little.", "The remaining notes are on the crystal's structure and ground state.", "In its magnetic order, a distortion strains the crystal by up to 0.2% and shifts atoms by up to 0.04 Å, which is averaged out in the structure that is given."]}, "run_times": {"this_property": ["Our DFT code, r²SCAN single point with electric field gradients, 2 runs (32 atoms, spin-polarised): 79 s (90 k-points) and 86 s (144 k-points) on 16 vCPUs (AMD EPYC).", "Our DFT code, r²SCAN single point (32 atoms, 128 k-points, spin-polarised): 3.2 min on 16 vCPUs (AMD EPYC).", "Together these used 95 vCPU-minutes."]}}